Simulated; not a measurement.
{"formula": "TiW3", "space_group": "Immm", "property": "plasma frequency and Fermi velocity", "method": {"name": "r²SCAN", "program": "The DFT code and BoltzTraP2 26.3.1", "known_error": "In our tests on 28 metals, its plasma frequencies missed the measured ones by 13% in the median and were mostly too high, most of all in the magnets Fe and FeSn, at 1.7 and 2.6 times the measured."}, "notes": ["BoltzTraP2 interpolated the bands from 1331 irreducible k-points. The sums over the Fermi surface are at 300 K, without spin–orbit coupling. The plasma frequency is Drude's, unscreened. All electrons are taken to have one mean free path λ, which isn't calculated. Correlations that make electrons heavier are left out."], "values": {"plasma_frequency_eV": 5.71, "rms_fermi_velocity_1e5_m_per_s": 5.13, "resistivity_times_mean_free_path_1e-16_ohm_m2": 8.94, "lowest_plasma_frequency_eV": 4.84, "highest_plasma_frequency_eV": 6.28, "resistivity_times_mean_free_path_along_best_axis_1e-16_ohm_m2": 7.64, "resistivity_times_mean_free_path_along_worst_axis_1e-16_ohm_m2": 11.7}, "structure": {"cell": {"a": 3.159, "b": 4.448, "c": 9.016}, "sites": [["Ti", "2a", 0, 0, 0], ["W", "2c", 0.5, 0.5, 0], ["W", "4j", 0.5, 0, 0.2562]], "relaxed_in": "r²SCAN", "starting_structure": "a calculated one, made by putting other elements into a structure from the Materials Project or the Crystallography Open Database and relaxing it with the learned potential PET-OMat"}, "ground_state": {"method": "r²SCAN", "program": "dft", "energy_above_hull_meV_per_atom": 23, "magnetic_order": "none"}, "notes_on_the_results": {"notes": ["The plasma frequency is 6.28 eV along a, 5.92 along b and 4.84 along c, with a root mean square of 5.71.", "The resistivity times λ is 7.64 × 10⁻¹⁶ Ω m² along a, 8.38 along b and 11.7 along c, with a harmonic mean of 8.94."]}, "run_times": {"this_property": ["r²SCAN single point with band energies, 4 runs (4 atoms, 800 k-points): from 9 s (bands at 320 k-points) to 12 s (bands at 520 k-points) on 4 vCPUs (AMD EPYC), summing to 40 s.", "r²SCAN single point with band energies (4 atoms, 800 k-points, bands at 1,331 k-points): 9 s on 16 vCPUs (AMD EPYC).", "BoltzTraP2, band interpolation and Boltzmann transport, 3 runs (4 atoms): from 12 s (5 bands, 192 irreducible k-points) to 23 s (6 bands, 1,331 irreducible k-points) on 4 vCPUs (AMD EPYC), summing to 49 s.", "Together these used 8.3 vCPU-minutes."]}}